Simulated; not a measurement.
{"material": "Nb₃Sn on AlN(000-1)", "family": "contacts to nitride semiconductors", "design": {"semiconductor": "AlN", "face": "(000-1)", "contact": "Nb3Sn"}, "name": "Nb₃Sn on AlN(000-1)", "semiconductor": "AlN", "semiconductor_face": "(000-1)", "contact": "Nb3Sn", "contact_structure": "relaxed from COD 1523423", "contact_space_group": "Pm-3n", "spin": "none, so any magnetic order is left out", "terminating_element": null, "segregated_element": null, "method": "Periodic cells of alternating semiconductor and contact, each with two interfaces and its own orientation of the contact, which takes the strain. The learned potential PET-MAD chose each cell's endings and arrangement. Our DFT code then relaxed all but the semiconductor's middle in r²SCAN (PAW, 480 eV). A barrier joins r²SCAN's Fermi level to the bulk's HSE06 band edges through the electrostatic potential in that middle, with spin–orbit coupling in the valence edge. It is the named face's, and the interface energy is the mean of that face's and the opposite one's. The interface energy is against the bulk semiconductor and the strained contact, whose strain energy is the learned potential's, at the chemical potentials given, which are in the middle of any range that is left free, and against the pure element for any added atoms. That with no reservoir has each cell at the potentials that favour it least, of those that the two crystals allow. A relaxation has settled once its forces are under 0.12 eV/Å and the next step promises under 0.03 eV, or once they are under 0.35 eV/Å and two steps have gained under 0.03 eV.", "check_against_measurements": {"summary": "This method failed its comparison with measurements on such contacts. Against published electron barriers of 13 contacts on GaN and AlN, it was 1.16 eV off (root mean square), though studies of n-type and p-type layers differ by more than that among themselves. Within one study, the difference between two contacts was 1.00 eV off, which is worse than the 0.42 eV of predicting none. AlGaN₂, BN, most compounds and interface energies are unchecked. That comparison came before the search was made to favour stoichiometric faces, and a rerun of most of its cases was still worse than predicting none. The calculated gaps of GaN and AlN are 3.15 and 5.61 eV, against a measured 3.43 (Liu et al., MRS Proceedings) and 6.02 (Physical Review B 82, 075208, 2010). So these values are this method's, and aren't known to be a real contact's.", "properties": {}}, "notes": ["with one cell, the barrier is that of the arrangement found, and another search could give a different one", "on this polar face the barrier is rough, as the potential's slope in the semiconductor's middle is followed in a straight line to the face", "every interface is clean and at 0 K; the search lets the outer 3 to 4 Å of each crystal mix, which for a reactive metal can take up most or all of the contact, as that may be only 11 Å thick", "the search is short and can miss the lowest arrangement, and the barriers have no image lowering or band bending", "the k-mesh is shifted to leave out the zone's centre, so states at a band's very edge aren't sampled; a negative barrier means that the Fermi level lies in the band, and its size is rough", "VASP supplied the band edges' small steps from the k-mesh to the true extrema, and the spin–orbit shift", "in choosing the cells, any more or less N than a stoichiometric face has was priced at whichever end of the semiconductor's range of chemical potentials favours it least", "the search could add or remove outer atoms, so the element that meets the contact needn't be the one that usually ends this face"], "electron_barrier_eV": 1.93, "hole_barrier_eV": 3.67, "hse06_band_gap_eV": 5.61, "interface_energy_J_per_m2": 2.22, "interface_energy_with_no_reservoir_J_per_m2": 2.22, "values_are": "means over the cells", "cells_without_a_result": 0, "barrier_standard_error_eV": 0.27, "barrier_standard_error_is": "from the 0.27 eV by which such a contact's cells usually scatter", "chemical_potentials_against_the_elements_eV": {"Al": -1.63, "N": -1.63, "Nb": -0.17, "Sn": -0.51}, "cells": [{"contact_face": "(210)", "contact_strains_percent": [4.8, 1.4], "area_angstrom2": 66.8, "formula": "Al72N72Nb36Sn12", "electron_barrier_eV": 1.93, "hole_barrier_eV": 3.67, "interface_energy_J_per_m2": 2.22, "rough_electron_barrier_at_the_opposite_face_eV": 2.57, "k_mesh": [6, 2, 1], "largest_force_eV_per_angstrom": 0.083, "relaxation_settled": true, "thickest_mixed_layer_angstrom": 0.0, "contact_atoms": 48, "contact_atoms_over_3.6_angstrom_from_the_semiconductors": 32, "structure_from_the_learned_potential": {"lattice_angstrom": [[4.659, 2.69, 0.0], [-6.212, 10.759, 0.0], [1.008, -4.44, 36.671]], "species": ["Nb", "Sn", "Nb", "Nb", "Nb", "Nb", "Sn", "Nb", "Nb", "Sn", "Al", "Al", "Al", "Al", "Al", "Al", "Al", "Al", "N", "N", "N", "N", "N", "N", "N", "N", "Al", "Al", "Al", "Al", "Al", "Al", "Al", "Al", "N", "N", "N", "N", "N", "N", "N", "N", "Al", "Al", "Al", "Al", "Al", "Al", "Al", "Al", "N", "N", "N", "N", "N", "N", "N", "N", "Al", "Al", "Al", "Al", "Al", "Al", "Al", "Al", "N", "N", "N", "N", "N", "N", "N", "N", "Al", "Al", "Al", "Al", "Al", "Al", "Al", "Al", "N", "N", "N", "N", "N", "N", "N", "N", "Al", "Al", "Al", "Al", "Al", "Al", "Al", "Al", "N", "N", "N", "N", "N", "N", "N", "N", "Al", "Al", "Al", "Al", "Al", "Al", "Al", "Al", "N", "N", "N", "N", "N", "N", "N", "N", "Al", "Al", "Al", "Al", "Al", "Al", "Al", "Al", "N", "N", "N", "N", "N", "N", "N", "N", "Al", "Al", "Al", "Al", "Al", "Al", "Al", "Al", "N", "N", "N", "N", "N", "N", "N", "N", "Nb", "Nb", "Nb", "Nb", "Nb", "Nb", "Sn", "Sn", "Nb", "Nb", "Sn", "Nb", "Nb", "Nb", "Nb", "Sn", "Nb", "Nb", "Nb", "Nb", "Sn", "Nb", "Nb", "Sn", "Nb", "Nb", "Nb", "Nb", "Sn", "Nb", "Nb", "Sn", "Nb", "Nb", "Nb", "Nb", "Sn", "Nb"], "cartesian_positions_angstrom": [[-0.885, 5.459, -14.965], [-3.384, 9.858, -13.992], [0.297, 3.278, -13.399], [-3.223, 7.134, -13.103], [-0.854, 8.6, -12.991], [1.819, 6.441, -12.883], [3.152, 3.66, -12.827], [-1.498, 11.821, -12.724], [1.511, 1.084, -12.446], [-0.887, 5.768, -12.286], [0.008, 10.663, -10.432], [-3.084, 10.715, -10.385], [-1.581, 13.44, -10.307], [1.539, 8.084, -10.294], [-1.505, 2.733, -10.272], [1.539, 2.782, -10.264], [-1.622, 8.014, -10.24], [0.011, 5.4, -9.836], [1.564, 0.922, -9.813], [-1.537, 11.625, -9.785], [-3.162, 8.952, -9.716], [3.115, 3.623, -9.656], [-0.041, 8.911, -9.677], [1.612, 6.305, -9.619], [0.01, 3.579, -9.559], [-1.612, 6.273, -9.521], [-4.646, 11.655, -7.813], [-1.542, 11.639, -7.818], [-3.131, 8.965, -7.788], [3.117, 3.588, -7.742], [-0.023, 8.962, -7.752], [1.598, 6.306, -7.673], [0.012, 3.552, -7.658], [-1.599, 6.301, -7.642], [-6.189, 10.748, -7.236], [-3.104, 10.766, -7.236], [0.011, 5.387, -7.195], [1.579, 2.665, -7.176], [-0.01, 10.757, -7.198], [-1.579, 8.098, -7.153], [3.113, 5.365, -7.129], [1.521, 8.076, -7.121], [-4.665, 8.074, -5.279], [-3.105, 10.76, -5.295], [1.538, 8.076, -5.228], [-1.563, 8.09, -5.252], [3.111, 5.369, -5.231], [0.005, 5.383, -5.252], [0.012, -0.01, -5.291], [1.57, 2.672, -5.26], [-1.559, 11.655, -4.702], [1.554, 0.885, -4.697], [-0.009, 8.976, -4.677], [-3.119, 8.975, -4.692], [1.554, 6.274, -4.681], [-1.551, 6.281, -4.694], [3.118, 3.573, -4.69], [0.012, 3.586, -4.696], [-1.553, 11.656, -2.781], [1.553, 0.897, -2.781], [0.0, 8.966, -2.781], [-3.106, 8.966, -2.781], [1.553, 6.276, -2.781], [-1.553, 6.276, -2.781], [3.106, 3.586, -2.781], [0.0, 3.586, -2.781], [-4.659, 8.069, -2.193], [-3.106, 10.759, -2.193], [1.553, 8.069, -2.193], [-1.553, 8.069, -2.193], [3.106, 5.38, -2.193], [0.0, 5.38, -2.193], [0.0, 0.0, -2.193], [1.553, 2.69, -2.193], [-4.659, 8.069, -0.294], [-3.106, 10.759, -0.294], [1.553, 8.069, -0.294], [-1.553, 8.069, -0.294], [3.106, 5.38, -0.294], [0.0, 5.38, -0.294], [0.0, 0.0, -0.294], [1.553, 2.69, -0.294], [-1.553, 11.656, 0.294], [1.553, 0.897, 0.294], [0.0, 8.966, 0.294], [-3.106, 8.966, 0.294], [1.553, 6.276, 0.294], [-1.553, 6.276, 0.294], [3.106, 3.586, 0.294], [0.0, 3.586, 0.294], [-1.553, 11.656, 2.193], [1.553, 0.897, 2.193], [0.0, 8.966, 2.193], [-3.106, 8.966, 2.193], [1.553, 6.276, 2.193], [-1.553, 6.276, 2.193], [3.106, 3.586, 2.193], [0.0, 3.586, 2.193], [-4.659, 8.069, 2.781], [-3.106, 10.759, 2.781], [1.553, 8.069, 2.781], [-1.553, 8.069, 2.781], [3.106, 5.38, 2.781], [0.0, 5.38, 2.781], [0.0, 0.0, 2.781], [1.553, 2.69, 2.781], [-4.657, 8.066, 4.673], [-3.103, 10.758, 4.671], [1.556, 8.071, 4.668], [-1.55, 8.068, 4.672], [3.104, 5.382, 4.669], [-0.002, 5.382, 4.674], [0.001, 0.002, 4.664], [1.551, 2.689, 4.663], [-1.55, 11.661, 5.281], [1.553, 0.897, 5.277], [0.005, 8.959, 5.293], [-3.104, 8.962, 5.285], [1.551, 6.281, 5.285], [-1.556, 6.277, 5.297], [3.102, 3.585, 5.274], [-0.0, 3.586, 5.281], [3.093, 3.585, 7.148], [1.554, 0.903, 7.154], [-0.001, 3.584, 7.16], [-1.551, 11.67, 7.159], [1.546, 6.287, 7.167], [-3.104, 8.957, 7.166], [0.014, 8.949, 7.178], [-1.555, 6.279, 7.184], [-3.098, 10.756, 7.754], [3.094, 5.373, 7.763], [-0.0, 5.377, 7.779], [-0.014, 10.744, 7.775], [-0.005, 0.029, 7.782], [1.55, 2.684, 7.794], [-1.546, 8.08, 7.81], [-3.089, 5.373, 7.848], [-3.072, 10.75, 9.603], [3.083, 5.369, 9.613], [-0.004, 5.36, 9.645], [-0.035, 10.696, 9.628], [-0.018, 0.114, 9.652], [1.52, 2.681, 9.675], [-1.557, 8.086, 9.686], [-3.009, 5.359, 9.759], [-0.048, 3.56, 10.236], [-3.174, 8.939, 10.249], [-1.567, 11.753, 10.252], [-4.583, 11.625, 10.312], [-1.486, 6.334, 10.342], [3.035, 3.599, 10.363], [1.541, 6.221, 10.362], [0.07, 8.921, 10.397], [-4.726, 9.772, 11.867], [-3.144, 12.483, 11.998], [-0.055, 6.961, 12.049], [2.313, 4.988, 12.236], [0.005, 3.816, 12.335], [-3.498, 7.303, 12.306], [-1.767, 9.846, 12.478], [0.165, 1.045, 13.426], [-2.267, 5.288, 13.823], [2.178, 2.919, 14.445], [0.646, 5.57, 14.574], [-0.835, 8.127, 14.439], [-3.662, 10.324, 14.538], [-1.294, 11.722, 14.541], [-1.113, 3.159, 15.06], [-3.544, 7.446, 15.5], [0.16, 1.035, 16.312], [-1.55, 9.366, 16.773], [1.161, 7.39, 16.8], [-1.195, 6.026, 16.803], [-3.092, 12.056, 16.826], [1.576, 3.95, 16.846], [-4.779, 9.597, 17.324], [-1.102, 3.22, 17.996], [-3.587, 7.499, 18.54], [0.879, 5.175, 19.115], [3.674, 3.065, 19.105], [1.309, 1.692, 19.1], [-0.648, 7.793, 19.159], [-2.169, 10.421, 19.137], [-2.366, 5.392, 19.702], [-4.799, 9.593, 20.278], [-1.16, 3.313, 20.945], [-2.852, 11.598, 21.498], [-0.122, 9.545, 21.55], [-2.452, 8.156, 21.529], [1.832, 3.49, 21.378], [0.266, 6.236, 21.563]]}, "structure_relaxed_in_r2scan": {"lattice_angstrom": [[4.659, 2.69, 0.0], [-6.212, 10.759, 0.0], [0.93, -4.301, 36.69]], "species": ["Nb", "Sn", "Nb", "Nb", "Nb", "Nb", "Sn", "Nb", "Nb", "Sn", "Al", "Al", "Al", "Al", "Al", "Al", "Al", "Al", "N", "N", "N", "N", "N", "N", "N", "N", "Al", "Al", "Al", "Al", "Al", "Al", "Al", "Al", "N", "N", "N", "N", "N", "N", "N", "N", "Al", "Al", "Al", "Al", "Al", "Al", "Al", "Al", "N", "N", "N", "N", "N", "N", "N", "N", "Al", "Al", "Al", "Al", "Al", "Al", "Al", "Al", "N", "N", "N", "N", "N", "N", "N", "N", "Al", "Al", "Al", "Al", "Al", "Al", "Al", "Al", "N", "N", "N", "N", "N", "N", "N", "N", "Al", "Al", "Al", "Al", "Al", "Al", "Al", "Al", "N", "N", "N", "N", "N", "N", "N", "N", "Al", "Al", "Al", "Al", "Al", "Al", "Al", "Al", "N", "N", "N", "N", "N", "N", "N", "N", "Al", "Al", "Al", "Al", "Al", "Al", "Al", "Al", "N", "N", "N", "N", "N", "N", "N", "N", "Al", "Al", "Al", "Al", "Al", "Al", "Al", "Al", "N", "N", "N", "N", "N", "N", "N", "N", "Nb", "Nb", "Nb", "Nb", "Nb", "Nb", "Sn", "Sn", "Nb", "Nb", "Sn", "Nb", "Nb", "Nb", "Nb", "Sn", "Nb", "Nb", "Nb", "Nb", "Sn", "Nb", "Nb", "Sn", "Nb", "Nb", "Nb", "Nb", "Sn", "Nb", "Nb", "Sn", "Nb", "Nb", "Nb", "Nb", "Sn", "Nb"], "cartesian_positions_angstrom": [[-0.862, 5.35, -14.985], [-3.418, 9.768, -14.106], [0.327, 3.161, -13.495], [-3.287, 6.988, -13.093], [-0.953, 8.338, -13.137], [1.682, 6.398, -12.977], [3.17, 3.59, -12.943], [-1.526, 11.765, -12.848], [1.548, 0.963, -12.439], [-0.942, 5.558, -12.322], [0.01, 10.676, -10.419], [-3.067, 10.708, -10.388], [-1.601, 13.396, -10.34], [1.541, 8.083, -10.271], [-1.511, 2.741, -10.306], [1.53, 2.789, -10.323], [-1.628, 8.036, -10.323], [0.015, 5.42, -9.93], [1.544, 0.922, -9.84], [-1.539, 11.616, -9.724], [-3.158, 8.962, -9.687], [3.11, 3.621, -9.685], [-0.036, 8.916, -9.657], [1.605, 6.299, -9.597], [0.011, 3.595, -9.586], [-1.596, 6.29, -9.533], [-4.65, 11.654, -7.859], [-1.543, 11.636, -7.817], [-3.127, 8.965, -7.8], [3.113, 3.59, -7.786], [-0.021, 8.96, -7.768], [1.587, 6.299, -7.698], [0.009, 3.564, -7.705], [-1.588, 6.302, -7.676], [-6.194, 10.756, -7.229], [-3.114, 10.77, -7.216], [0.007, 5.384, -7.162], [1.573, 2.668, -7.187], [-0.007, 10.754, -7.175], [-1.576, 8.095, -7.138], [3.115, 5.366, -7.136], [1.531, 8.076, -7.117], [-4.664, 8.074, -5.282], [-3.111, 10.762, -5.302], [1.541, 8.076, -5.24], [-1.563, 8.088, -5.257], [3.112, 5.367, -5.25], [0.003, 5.38, -5.258], [0.01, -0.005, -5.306], [1.566, 2.673, -5.281], [-1.561, 11.658, -4.692], [1.551, 0.89, -4.685], [-0.006, 8.975, -4.664], [-3.117, 8.976, -4.677], [1.557, 6.273, -4.67], [-1.551, 6.281, -4.675], [3.114, 3.573, -4.682], [0.011, 3.582, -4.682], [-1.553, 11.656, -2.781], [1.553, 0.897, -2.781], [0.0, 8.966, -2.781], [-3.106, 8.966, -2.781], [1.553, 6.276, -2.781], [-1.553, 6.276, -2.781], [3.106, 3.586, -2.781], [0.0, 3.586, -2.781], [-4.659, 8.069, -2.193], [-3.106, 10.759, -2.193], [1.553, 8.069, -2.193], [-1.553, 8.069, -2.193], [3.106, 5.38, -2.193], [0.0, 5.38, -2.193], [0.0, 0.0, -2.193], [1.553, 2.69, -2.193], [-4.659, 8.069, -0.294], [-3.106, 10.759, -0.294], [1.553, 8.069, -0.294], [-1.553, 8.069, -0.294], [3.106, 5.38, -0.294], [0.0, 5.38, -0.294], [0.0, 0.0, -0.294], [1.553, 2.69, -0.294], [-1.553, 11.656, 0.294], [1.553, 0.897, 0.294], [0.0, 8.966, 0.294], [-3.106, 8.966, 0.294], [1.553, 6.276, 0.294], [-1.553, 6.276, 0.294], [3.106, 3.586, 0.294], [0.0, 3.586, 0.294], [-1.553, 11.656, 2.193], [1.553, 0.897, 2.193], [0.0, 8.966, 2.193], [-3.106, 8.966, 2.193], [1.553, 6.276, 2.193], [-1.553, 6.276, 2.193], [3.106, 3.586, 2.193], [0.0, 3.586, 2.193], [-4.659, 8.069, 2.781], [-3.106, 10.759, 2.781], [1.553, 8.069, 2.781], [-1.553, 8.069, 2.781], [3.106, 5.38, 2.781], [0.0, 5.38, 2.781], [0.0, 0.0, 2.781], [1.553, 2.69, 2.781], [-4.655, 8.067, 4.683], [-3.102, 10.758, 4.681], [1.555, 8.072, 4.679], [-1.551, 8.066, 4.683], [3.103, 5.381, 4.678], [-0.002, 5.382, 4.685], [0.001, 0.001, 4.674], [1.551, 2.689, 4.673], [-1.549, 11.66, 5.271], [1.554, 0.896, 5.265], [0.004, 8.96, 5.279], [-3.103, 8.963, 5.276], [1.553, 6.282, 5.273], [-1.556, 6.277, 5.287], [3.103, 3.585, 5.261], [-0.0, 3.584, 5.27], [3.095, 3.584, 7.15], [1.559, 0.9, 7.158], [0.0, 3.582, 7.167], [-1.548, 11.669, 7.167], [1.548, 6.286, 7.171], [-3.099, 8.957, 7.176], [0.015, 8.949, 7.181], [-1.555, 6.281, 7.197], [-3.095, 10.757, 7.735], [3.095, 5.37, 7.736], [0.002, 5.375, 7.746], [-0.01, 10.746, 7.751], [-0.002, 0.029, 7.754], [1.554, 2.682, 7.76], [-1.543, 8.083, 7.787], [-3.092, 5.372, 7.815], [-3.069, 10.744, 9.613], [3.088, 5.366, 9.612], [-0.002, 5.357, 9.637], [-0.028, 10.707, 9.633], [-0.012, 0.11, 9.648], [1.526, 2.677, 9.667], [-1.547, 8.09, 9.699], [-3.016, 5.355, 9.76], [-0.036, 3.556, 10.186], [-3.164, 8.94, 10.213], [-1.563, 11.754, 10.201], [-4.584, 11.621, 10.266], [-1.488, 6.329, 10.274], [3.043, 3.591, 10.32], [1.541, 6.22, 10.308], [0.074, 8.934, 10.345], [-4.767, 9.775, 11.84], [-3.113, 12.509, 11.966], [-0.084, 6.905, 12.076], [2.24, 4.989, 12.212], [-0.008, 3.79, 12.314], [-3.576, 7.233, 12.291], [-1.829, 9.863, 12.56], [0.12, 1.026, 13.436], [-2.348, 5.277, 13.838], [2.128, 2.894, 14.433], [0.597, 5.527, 14.572], [-0.869, 8.088, 14.424], [-3.728, 10.317, 14.581], [-1.353, 11.739, 14.567], [-1.157, 3.143, 15.031], [-3.596, 7.426, 15.508], [0.103, 1.034, 16.33], [-1.604, 9.372, 16.742], [1.096, 7.374, 16.791], [-1.229, 6.033, 16.812], [-3.157, 12.076, 16.822], [1.525, 3.942, 16.854], [-4.836, 9.616, 17.263], [-1.166, 3.233, 17.964], [-3.631, 7.538, 18.554], [0.795, 5.217, 19.087], [3.59, 3.112, 19.067], [1.226, 1.741, 19.056], [-0.694, 7.832, 19.125], [-2.212, 10.427, 19.101], [-2.406, 5.423, 19.632], [-4.875, 9.654, 20.224], [-1.224, 3.321, 20.917], [-2.922, 11.642, 21.427], [-0.229, 9.636, 21.488], [-2.523, 8.227, 21.459], [1.764, 3.526, 21.322], [0.176, 6.266, 21.512]]}}], "run_times": ["structure search with the learned potential PET-MAD (192 atoms): 981 s on 16 vCPUs (AMD EPYC).", "r²SCAN relaxation in our DFT code (192 atoms): 620 s on 16 vCPUs (AMD EPYC).", "r²SCAN single point in our DFT code (192 atoms): 620 s on 16 vCPUs (AMD EPYC)."]}